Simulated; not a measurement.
{"material": "ZrNi₂Ga on O-terminated diamond(111)", "family": "contacts to diamond", "design": {"semiconductor": "diamond", "face": "(111)", "contact": "ZrNi2Ga", "termination": "O"}, "name": "ZrNi₂Ga on O-terminated diamond(111)", "semiconductor": "diamond", "semiconductor_face": "(111)", "contact": "ZrNi2Ga", "contact_structure": "relaxed from COD 1522464", "contact_space_group": "Fm-3m", "spin": "none, so any magnetic order is left out", "terminating_element": "O", "segregated_element": null, "method": "Periodic cells of alternating semiconductor and contact, each with two interfaces and its own orientation of the contact, which takes the strain. The learned potential PET-MAD chose each cell's endings and arrangement. Our DFT code then relaxed all but the semiconductor's middle in r²SCAN (PAW, 480 eV). A barrier joins r²SCAN's Fermi level to the bulk's HSE06 band edges through the electrostatic potential in that middle, with spin–orbit coupling in the valence edge. It and the interface energy are means of the cell's two interfaces. The interface energy is against the bulk semiconductor and the strained contact, whose strain energy is the learned potential's, at the chemical potentials given, which are in the middle of any range that is left free, and against the pure element for any added atoms. That with no reservoir has each cell at the potentials that favour it least, of those that the two crystals allow. A relaxation has settled once its forces are under 0.12 eV/Å and the next step promises under 0.03 eV, or once they are under 0.35 eV/Å and two steps have gained under 0.03 eV.", "check_against_measurements": {"summary": "This method failed its comparison with measurements on such contacts. Against published hole barriers of 38 contacts on bare or terminated diamond, it was 0.62 eV off (root mean square), and 0.31 eV too high on average. The difference between two contacts or terminations was 0.66 eV off, which ties with the 0.67 eV of predicting none. Compounds and interface energies are unchecked. That comparison came before terminated faces were made to keep their order, and a rerun of most of those cases was no better. The calculated gap is 5.30 eV, against a measured 5.47 (as quoted by Baumann and Nemanich, Journal of Applied Physics 83, 2072, 1998). So these values are this method's, and aren't known to be a real contact's.", "properties": {}}, "notes": ["with one cell, the barrier is that of the arrangement found, and another search could give a different one", "the interface energy includes the added atoms' binding, against their own gas or crystal, so it can be negative", "every interface is clean and at 0 K; the search lets the outer 3 to 4 Å of each crystal mix, which for a reactive metal can take up most or all of the contact, as that may be only 11 Å thick", "the search is short and can miss the lowest arrangement, and the barriers have no image lowering or band bending", "the k-mesh is shifted to leave out the zone's centre, so states at a band's very edge aren't sampled; a negative barrier means that the Fermi level lies in the band, and its size is rough", "VASP supplied the band edges' small steps from the k-mesh to the true extrema, and the spin–orbit shift", "each face has one terminating atom for each of its outer atoms, and the search favoured arrangements that keep that layer on it under the contact"], "electron_barrier_eV": 4.44, "hole_barrier_eV": 0.86, "hse06_band_gap_eV": 5.3, "interface_energy_J_per_m2": -5.26, "interface_energy_with_no_reservoir_J_per_m2": -4.55, "values_are": "means over the cells", "cells_without_a_result": 0, "barrier_standard_error_eV": 0.52, "barrier_standard_error_is": "from the 0.52 eV by which such a contact's cells usually scatter", "chemical_potentials_against_the_elements_eV": {"C": 0.0, "Zr": -0.72, "Ni": -0.36, "Ga": -0.72}, "cells": [{"contact_face": "(111)", "contact_strains_percent": [1.7, 1.7], "area_angstrom2": 32.9, "formula": "C132Ga8Ni16O12Zr10", "electron_barrier_eV": 4.44, "hole_barrier_eV": 0.86, "interface_energy_J_per_m2": -5.26, "k_mesh": [6, 4, 1], "largest_force_eV_per_angstrom": 0.119, "relaxation_settled": true, "thickest_mixed_layer_angstrom": 0.0, "contact_atoms": 34, "contact_atoms_over_3.6_angstrom_from_the_semiconductors": 30, "structure_from_the_learned_potential": {"lattice_angstrom": [[0.0, 4.361, 0.0], [-7.553, 0.0, 0.0], [-0.017, -1.457, 41.137]], "species": ["Ni", "Ni", "Ga", "Ga", "Ni", "Ni", "Zr", "Zr", "O", "O", "O", "O", "O", "O", "C", "C", "C", "C", "C", "C", "C", "C", "C", "C", "C", "C", "C", "C", "C", "C", "C", "C", "C", "C", "C", "C", "C", "C", "C", "C", "C", "C", "C", "C", "C", "C", "C", "C", "C", "C", "C", "C", "C", "C", "C", "C", "C", "C", "C", "C", "C", "C", "C", "C", "C", "C", "C", "C", "C", "C", "C", "C", "C", "C", "C", "C", "C", "C", "C", "C", "C", "C", "C", "C", "C", "C", "C", "C", "C", "C", "C", "C", "C", "C", "C", "C", "C", "C", "C", "C", "C", "C", "C", "C", "C", "C", "C", "C", "C", "C", "C", "C", "C", "C", "C", "C", "C", "C", "C", "C", "C", "C", "C", "C", "C", "C", "C", "C", "C", "C", "C", "C", "C", "C", "C", "C", "C", "C", "C", "C", "C", "C", "C", "C", "C", "C", "O", "O", "O", "O", "O", "O", "Zr", "Zr", "Ni", "Ni", "Ga", "Ga", "Ni", "Ni", "Zr", "Zr", "Ni", "Ni", "Ga", "Ga", "Ni", "Ni", "Zr", "Zr", "Ni", "Ni", "Ga", "Ga", "Ni", "Ni", "Zr", "Zr"], "cartesian_positions_angstrom": [[-2.506, 1.452, -16.027], [-6.286, 3.635, -16.027], [-5.026, 1.454, -15.332], [-1.25, 3.634, -15.332], [-7.546, 1.452, -14.779], [-3.769, 3.632, -14.778], [-6.291, 3.63, -13.149], [-2.514, 1.454, -13.147], [-0.021, 0.004, -11.92], [-1.238, 2.196, -11.909], [-2.502, 4.339, -11.915], [-3.79, 2.184, -11.912], [-6.283, 2.154, -11.914], [-5.016, 0.017, -11.917], [-0.006, 0.006, -10.541], [-2.514, 4.353, -10.53], [-1.249, 2.182, -10.525], [-3.784, 2.185, -10.526], [-6.298, 2.177, -10.532], [-5.03, 0.007, -10.535], [-1.254, 0.723, -10.009], [0.001, 2.914, -10.012], [-2.514, 2.909, -10.009], [-3.776, 0.721, -10.005], [-5.04, 2.913, -10.01], [-6.297, 0.728, -10.016], [-1.258, 0.729, -8.472], [0.003, 2.906, -8.476], [-2.515, 2.907, -8.472], [-6.293, 0.729, -8.477], [-3.774, 0.726, -8.466], [-5.039, 2.906, -8.473], [-6.295, 3.638, -7.957], [-1.253, 3.634, -7.958], [-3.778, 3.63, -7.955], [-7.552, 1.454, -7.956], [-2.515, 1.454, -7.954], [-5.035, 1.453, -7.956], [-1.256, 3.631, -6.419], [-6.293, 3.636, -6.418], [-7.551, 1.456, -6.417], [-2.518, 1.45, -6.416], [-3.778, 3.633, -6.416], [-5.034, 1.457, -6.418], [-3.774, 2.18, -5.901], [-1.26, 2.178, -5.905], [-2.516, 4.356, -5.907], [-5.035, 4.364, -5.906], [-6.292, 2.183, -5.903], [-7.552, 4.362, -5.904], [-3.776, 2.176, -4.361], [-1.258, 2.182, -4.365], [-5.035, -0.004, -4.366], [-2.517, -0.001, -4.368], [-6.296, 2.179, -4.363], [0.0, 0.002, -4.365], [-3.776, 0.721, -3.85], [-5.036, 2.903, -3.85], [-1.259, 0.727, -3.853], [-2.517, 2.907, -3.851], [-6.292, 0.725, -3.853], [-7.553, 2.91, -3.852], [-3.777, 0.727, -2.313], [-5.036, 2.907, -2.313], [-1.259, 0.727, -2.313], [-2.518, 2.907, -2.313], [-6.294, 0.727, -2.313], [-7.553, 2.907, -2.313], [-2.518, 1.454, -1.799], [-3.777, 3.634, -1.799], [0.0, 1.454, -1.799], [-1.259, 3.634, -1.799], [-5.036, 1.454, -1.799], [-6.294, 3.634, -1.799], [-2.518, 1.454, -0.257], [-3.777, 3.634, -0.257], [0.0, 1.454, -0.257], [-1.259, 3.634, -0.257], [-5.036, 1.454, -0.257], [-6.294, 3.634, -0.257], [-1.259, 2.18, 0.257], [-2.518, 4.361, 0.257], [-6.294, 2.18, 0.257], [0.0, 4.361, 0.257], [-3.777, 2.18, 0.257], [-5.036, 4.361, 0.257], [-1.259, 2.18, 1.799], [-2.518, 4.361, 1.799], [-6.294, 2.18, 1.799], [0.0, 4.361, 1.799], [-3.777, 2.18, 1.799], [-5.036, 4.361, 1.799], [0.0, 2.907, 2.313], [-1.259, 0.727, 2.313], [-5.036, 2.907, 2.313], [-6.294, 0.727, 2.313], [-2.518, 2.907, 2.313], [-3.777, 0.727, 2.313], [-0.002, 2.907, 3.85], [-1.261, 0.726, 3.852], [-5.033, 2.905, 3.852], [-6.294, 0.719, 3.851], [-2.519, 2.909, 3.853], [-3.776, 0.725, 3.851], [-3.777, 3.633, 4.367], [-1.259, 3.634, 4.37], [-2.519, 1.456, 4.367], [-6.295, 3.626, 4.369], [-7.552, 1.452, 4.364], [-5.036, 1.451, 4.364], [-3.778, 3.634, 5.905], [-5.04, 1.452, 5.903], [-6.295, 3.634, 5.907], [-2.517, 1.447, 5.906], [-1.26, 3.627, 5.91], [0.002, 1.448, 5.905], [-3.778, 2.177, 6.413], [-7.555, -0.005, 6.422], [-2.517, 4.355, 6.422], [-6.295, 2.181, 6.419], [-5.036, 4.36, 6.419], [-1.258, 2.173, 6.422], [-6.297, 2.182, 7.957], [-5.037, -0.003, 7.957], [-3.78, 2.177, 7.953], [-7.551, -0.001, 7.961], [-2.518, -0.002, 7.96], [-1.258, 2.179, 7.96], [-3.778, 0.724, 8.476], [-2.52, 2.903, 8.474], [-6.293, 0.729, 8.476], [-1.258, 0.725, 8.475], [-5.038, 2.904, 8.479], [-7.555, 2.906, 8.482], [-2.523, 2.909, 10.013], [-5.033, 2.906, 10.016], [-3.774, 0.716, 10.012], [-1.268, 0.725, 10.012], [-6.288, 0.731, 10.014], [-0.003, 2.909, 10.022], [-7.556, 1.457, 10.53], [-5.032, 1.448, 10.53], [-3.776, 3.638, 10.541], [-2.517, 1.45, 10.531], [-6.286, 3.632, 10.533], [-1.272, 3.632, 10.534], [-7.561, 1.466, 11.916], [-5.046, 1.441, 11.913], [-6.274, 3.625, 11.917], [-2.505, 1.452, 11.916], [-3.777, 3.664, 11.921], [-1.283, 3.62, 11.919], [-7.556, 4.355, 13.154], [-3.78, 2.184, 13.157], [-2.52, 4.355, 14.79], [-6.296, 2.173, 14.788], [-1.263, 2.175, 15.337], [-5.039, 4.354, 15.336], [-7.562, 4.359, 16.044], [-3.78, 2.169, 16.056], [-6.301, 2.177, 17.144], [-2.524, -0.006, 17.146], [-1.262, 2.175, 17.998], [-5.04, -0.002, 17.995], [-7.562, -0.004, 18.808], [-3.785, 2.176, 18.81], [-6.312, 2.177, 19.749], [-2.533, -0.004, 19.749], [-5.05, -0.002, 20.57], [-1.273, 2.178, 20.573], [-7.569, -0.001, 21.402], [-3.794, 2.18, 21.404], [-6.303, 2.18, 22.34], [-2.527, -0.0, 22.34], [-5.04, 0.003, 23.149], [-1.263, 2.185, 23.151], [-3.784, 2.181, 24.005], [-7.56, 0.001, 24.004]]}, "structure_relaxed_in_r2scan": {"lattice_angstrom": [[0.0, 4.361, 0.0], [-7.553, 0.0, 0.0], [-0.063, -1.456, 41.307]], "species": ["Ni", "Ni", "Ga", "Ga", "Ni", "Ni", "Zr", "Zr", "O", "O", "O", "O", "O", "O", "C", "C", "C", "C", "C", "C", "C", "C", "C", "C", "C", "C", "C", "C", "C", "C", "C", "C", "C", "C", "C", "C", "C", "C", "C", "C", "C", "C", "C", "C", "C", "C", "C", "C", "C", "C", "C", "C", "C", "C", "C", "C", "C", "C", "C", "C", "C", "C", "C", "C", "C", "C", "C", "C", "C", "C", "C", "C", "C", "C", "C", "C", "C", "C", "C", "C", "C", "C", "C", "C", "C", "C", "C", "C", "C", "C", "C", "C", "C", "C", "C", "C", "C", "C", "C", "C", "C", "C", "C", "C", "C", "C", "C", "C", "C", "C", "C", "C", "C", "C", "C", "C", "C", "C", "C", "C", "C", "C", "C", "C", "C", "C", "C", "C", "C", "C", "C", "C", "C", "C", "C", "C", "C", "C", "C", "C", "C", "C", "C", "C", "C", "C", "O", "O", "O", "O", "O", "O", "Zr", "Zr", "Ni", "Ni", "Ga", "Ga", "Ni", "Ni", "Zr", "Zr", "Ni", "Ni", "Ga", "Ga", "Ni", "Ni", "Zr", "Zr", "Ni", "Ni", "Ga", "Ga", "Ni", "Ni", "Zr", "Zr"], "cartesian_positions_angstrom": [[-2.499, 1.454, -15.942], [-6.278, 3.636, -15.92], [-5.011, 1.454, -15.457], [-1.236, 3.634, -15.457], [-7.548, 1.453, -14.839], [-3.77, 3.633, -14.84], [-6.293, 3.634, -13.13], [-2.517, 1.455, -13.132], [-0.028, 0.016, -11.933], [-1.231, 2.2, -11.932], [-2.517, 4.329, -11.932], [-3.804, 2.198, -11.933], [-6.291, 2.146, -11.933], [-5.005, 0.014, -11.929], [-0.006, 0.005, -10.542], [-2.516, 4.352, -10.54], [-1.25, 2.186, -10.54], [-3.783, 2.184, -10.542], [-6.294, 2.171, -10.541], [-5.026, 0.003, -10.537], [-1.257, 0.729, -10.024], [0.002, 2.908, -10.026], [-2.519, 2.906, -10.025], [-3.774, 0.727, -10.022], [-5.034, 2.905, -10.024], [-6.294, 0.727, -10.023], [-1.261, 0.727, -8.481], [0.003, 2.907, -8.484], [-2.516, 2.905, -8.482], [-6.294, 0.725, -8.48], [-3.773, 0.728, -8.479], [-5.037, 2.909, -8.482], [-6.295, 3.634, -7.966], [-1.256, 3.633, -7.968], [-3.775, 3.633, -7.967], [-7.554, 1.454, -7.967], [-2.516, 1.454, -7.963], [-5.034, 1.454, -7.968], [-1.258, 3.635, -6.426], [-6.294, 3.632, -6.426], [-7.553, 1.454, -6.424], [-2.517, 1.455, -6.424], [-3.776, 3.633, -6.424], [-5.034, 1.453, -6.425], [-3.775, 2.18, -5.908], [-1.259, 2.182, -5.91], [-2.517, 4.362, -5.912], [-5.036, 4.36, -5.912], [-6.293, 2.18, -5.91], [-7.551, 4.36, -5.912], [-3.776, 2.181, -4.366], [-1.257, 2.181, -4.367], [-5.035, 0.001, -4.37], [-2.518, -0.0, -4.37], [-6.294, 2.182, -4.368], [0.001, 0.0, -4.37], [-3.776, 0.726, -3.854], [-5.035, 2.909, -3.854], [-1.258, 0.726, -3.855], [-2.516, 2.908, -3.855], [-6.294, 0.728, -3.855], [-7.552, 2.908, -3.854], [-3.777, 0.727, -2.313], [-5.036, 2.907, -2.313], [-1.259, 0.727, -2.313], [-2.518, 2.907, -2.313], [-6.294, 0.727, -2.313], [-7.553, 2.907, -2.313], [-2.518, 1.454, -1.799], [-3.777, 3.634, -1.799], [0.0, 1.454, -1.799], [-1.259, 3.634, -1.799], [-5.036, 1.454, -1.799], [-6.294, 3.634, -1.799], [-2.518, 1.454, -0.257], [-3.777, 3.634, -0.257], [0.0, 1.454, -0.257], [-1.259, 3.634, -0.257], [-5.036, 1.454, -0.257], [-6.294, 3.634, -0.257], [-1.259, 2.18, 0.257], [-2.518, 4.361, 0.257], [-6.294, 2.18, 0.257], [0.0, 4.361, 0.257], [-3.777, 2.18, 0.257], [-5.036, 4.361, 0.257], [-1.259, 2.18, 1.799], [-2.518, 4.361, 1.799], [-6.294, 2.18, 1.799], [0.0, 4.361, 1.799], [-3.777, 2.18, 1.799], [-5.036, 4.361, 1.799], [0.0, 2.907, 2.313], [-1.259, 0.727, 2.313], [-5.036, 2.907, 2.313], [-6.294, 0.727, 2.313], [-2.518, 2.907, 2.313], [-3.777, 0.727, 2.313], [0.0, 2.908, 3.854], [-1.258, 0.728, 3.854], [-5.037, 2.908, 3.856], [-6.295, 0.728, 3.854], [-2.516, 2.907, 3.855], [-3.777, 0.727, 3.854], [-3.776, 3.635, 4.368], [-1.258, 3.636, 4.369], [-2.518, 1.452, 4.367], [-6.295, 3.636, 4.37], [-7.553, 1.454, 4.368], [-5.036, 1.453, 4.369], [-3.776, 3.634, 5.911], [-5.035, 1.453, 5.91], [-6.294, 3.637, 5.912], [-2.519, 1.455, 5.909], [-1.259, 3.636, 5.91], [0.0, 1.456, 5.909], [-3.777, 2.181, 6.424], [-7.553, 0.003, 6.424], [-2.518, 4.363, 6.426], [-6.293, 2.182, 6.423], [-5.034, 4.361, 6.426], [-1.26, 2.182, 6.423], [-6.292, 2.18, 7.966], [-5.034, 0.0, 7.968], [-3.777, 2.181, 7.964], [-7.552, 0.001, 7.965], [-2.52, 0.0, 7.968], [-1.259, 2.18, 7.965], [-3.777, 0.731, 8.481], [-2.519, 2.906, 8.479], [-6.295, 0.726, 8.481], [-1.258, 0.726, 8.479], [-5.033, 2.907, 8.481], [-7.552, 2.909, 8.477], [-2.518, 2.909, 10.022], [-5.034, 2.906, 10.024], [-3.776, 0.73, 10.023], [-1.258, 0.726, 10.021], [-6.296, 0.726, 10.024], [0.001, 2.905, 10.02], [-7.553, 1.462, 10.541], [-5.045, 1.45, 10.54], [-3.776, 3.645, 10.539], [-2.509, 1.451, 10.537], [-6.288, 3.627, 10.537], [-1.265, 3.629, 10.537], [-7.553, 1.485, 11.932], [-5.063, 1.44, 11.931], [-6.27, 3.613, 11.928], [-2.488, 1.443, 11.928], [-3.774, 3.666, 11.931], [-1.283, 3.612, 11.929], [-7.552, 4.358, 13.131], [-3.774, 2.181, 13.131], [-2.516, 4.361, 14.831], [-6.293, 2.179, 14.83], [-1.273, 2.179, 15.447], [-5.05, 4.359, 15.446], [-7.561, 4.358, 15.942], [-3.785, 2.177, 15.941], [-6.312, 2.179, 17.167], [-2.536, -0.002, 17.168], [-1.264, 2.178, 18.111], [-5.042, -0.0, 18.108], [-7.576, -0.003, 18.858], [-3.8, 2.178, 18.858], [-6.332, 2.175, 19.771], [-2.554, -0.006, 19.773], [-5.066, -0.003, 20.642], [-1.29, 2.177, 20.646], [-7.581, -0.004, 21.519], [-3.805, 2.178, 21.519], [-6.325, 2.179, 22.43], [-2.546, -0.001, 22.435], [-5.069, 0.0, 23.171], [-1.295, 2.182, 23.177], [-3.811, 2.18, 24.128], [-7.58, -0.0, 24.128]]}}], "notes_on_the_results": {"notes": ["the search could add or remove atoms at the chemical potentials given, as if from a reservoir, and the interface energy includes what that gained; had the two crystals been their only source, with pure elements left over, the same cells would give −4.55 J/m², or less if those elements reacted in turn"]}, "run_times": ["structure search with the learned potential PET-MAD (178 atoms): 1,499 s on 16 vCPUs (AMD EPYC).", "r²SCAN relaxation in our DFT code (178 atoms): 434 s on 16 vCPUs (AMD EPYC).", "r²SCAN single point in our DFT code (178 atoms): 691 s on 16 vCPUs (AMD EPYC)."]}